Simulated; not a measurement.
{"formula": "ScPd7P2", "space_group": "I4/mmm", "property": "optical response and colour of a metal", "method": {"name": "r²SCAN", "program": "dft", "known_error": "In our tests on 21 metals, its reflectance near 633 nm missed the measured one by 4 percentage points in the median, but by 19 to 28 in copper, TiN and AuAl₂, and in an earlier test by 38 in VN."}, "notes": ["The spectrum is that of independent particles, without local fields or spin–orbit coupling. The free electrons' damping isn't calculated, but taken as 0.1 eV. The transitions between bands are smeared by 0.1 eV, and their lifetimes, which would smooth peaks and dips, are left out.", "A reflectance is a flat surface's at normal incidence, and the colour is that of its mirror reflection in daylight. They and ε are means over polarisations. The film is free-standing and has that mean ε, and the sunlight is AM1.5G. The sphere is far smaller than the wavelength, and a value for a range is a mean over photon energy.", "The lowest plasmon is taken as the first energy at which ε₁ rises through zero with an ε₂ under 2, or under 5 if that zero is sharp."], "structure": {"cell": {"a": 3.972, "c": 19.484}, "sites": [["Sc", "2a", 0, 0, 0], ["Pd", "2b", 0, 0, 0.5], ["Pd", "4d", 0, 0.5, 0.25], ["Pd", "8g", 0, 0.5, 0.1048], ["P", "4e", 0, 0, 0.3266]], "relaxed_in": "r²SCAN", "starting_structure": "a calculated one from the Alexandria database"}, "values": {"unscreened_plasma_energy_of_free_electrons_eV": 4.18, "least_unscreened_plasma_energy_over_polarisations_eV": 3.64, "polarisation_of_plasmon_and_onset": "across c", "lowest_plasmon_eV": null, "interband_onset_eV": null, "reflectance_percent": {"450 nm": 53, "550 nm": 56, "633 nm": 59, "650 nm": 58}, "permittivity_at_633_nm": {"ε1": 3.1, "ε2": 28}, "interband_ε2": {"0.5 eV": 28, "0.75 eV": 18, "1 eV": 14, "1.25 eV": 24, "1.5 eV": 25, "2 eV": 27, "3 eV": 12, "5 eV": 8.5}, "colour_CIELAB": {"L*": 80, "a*": 2, "b*": 4, "C*": 4}, "sunlight_absorbed_by_an_opaque_piece_percent": 45, "daylight_through_a_10_nm_film_percent": 20, "width_of_hyperbolic_range_eV": 0.0, "absorption_of_a_small_sphere_in_water_um2_per_um3": {"400 to 700 nm": 15, "700 to 1350 nm": 4.6}, "mean_interband_ε2_from_800_to_2500_nm": 20}, "ground_state": {"method": "r²SCAN", "program": "dft", "energy_above_hull_meV_per_atom": 30, "magnetic_order": "none"}, "notes_on_the_results": {"notes": ["The free electrons' plasma energy is 4.18 eV (4.4 across c and 3.6 along c). The plasmon is given for light polarised across c, where the crystal conducts best. That polarisation's ε₁ first rises through zero at 0.92 eV, but with an ε₂ of 18 that is too damped to count as a plasmon. That polarisation has no plasmon up to 24 eV.", "Up to 8 eV, the mean ε₂ of the transitions between bands has local peaks of 28 at 1.9 eV and 13 at 4.1 eV. For light polarised across c, the ε₂ of the transitions between bands is already over 1 at 0.3 eV, the lowest energy that is looked at, so no onset is given.", "At 633 nm, by axis, ε is −2.7 + 23i across c and 15 + 40i along c. Depending on the polarisation, it reflects 58% across c and 61% along c, a contrast of 3 points.", "The absorption of a small sphere of it in water has no strong, clear peak between 0.5 and 5 eV, but rises to 61 μm² per μm³ by 5 eV. The sphere's plasmon needs ε₁ near −3.5 and a small ε₂.", "From 4.13 eV to 4.96 eV, ε₁ is negative for one polarisation and positive for another, and that is the widest of several such stretches. But to count as hyperbolic it has to be larger in size than ε₂ in both, and no such range is 0.05 eV wide. Within that stretch it comes nearest at 4.80 eV, where ε is −2.4 + 8.6i across c and 1.0 + 9.1i along c."]}, "run_times": {"this_property": ["r²SCAN single point with independent-particle optics (10 atoms, 512 k-points, 163 bands, k·p interpolation between the k-points): 2.0 min on 4 vCPUs (AMD EPYC)."]}}